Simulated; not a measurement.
{"formula": "Rb5LaMo4O16", "space_group": "P2/m", "property": "relaxed structure and formation energy", "method": {"name": "r²SCAN", "program": "dft", "known_error": "On oxides and halides in our tests, it missed measured formation enthalpies by 0.07 eV per atom and volumes by 1% on average. Its competing phases and elements may have used any of our builds. Put on one zero, their energies agreed within 0.13 meV per atom in nine of ten, but about one magnetic run in fifty ended in another state."}, "notes": ["A learned potential took the relaxation's first steps, and DFT finished it. No distortion of lower symmetry was looked for, except any that an order of spins or orbitals brings, so the crystal may be unstable against one.", "The hull is built from a list of measured and predicted phases of these elements, in the same method. Most of those were relaxed by a learned potential and then loosely by DFT, which in a few left the potential's cell as it was.", "In our tests the cohesive energies of 22 transition metals missed by 0.4 eV per atom on average, and a compound carries its elements' errors in proportion.", "A label such as Rb1 counts that element's sites, in the structure's order.", "The formation energy is relative to bcc Rb, double hcp La, bcc Mo and O₂ molecules.", "Our list of phases has no other structure of this formula, so none was compared.", "In a wide-gap oxide of Ti, V, Nb, Ta, Mo or W, the gap in r²SCAN is typically 0 to 15% below the measured edge of absorption, by our tests."], "values": {"formation_energy_eV_per_atom": -2.441, "energy_above_hull_meV_per_atom": 0, "cohesive_energy_eV_per_atom": 5.35, "band_gap_eV": 4.34, "gap_is_direct": false, "least_direct_gap_eV": 4.4, "density_g_per_cm3": 4.21, "volume_Å3_per_atom": 18.3, "magnetic_order": "none", "dimensions_of_bonding": 3, "is_polar": false, "nearest_neighbours_Å": {"Mo–O": 1.73, "La–O": 2.42, "Rb–O": 2.73}, "neighbours": {"Rb1": "12 O (6 at 2.91 to 2.95 and 6 at 3.43 to 3.47 Å) [distorted RbO₁₂ icosahedron]", "Rb2": "10 O at 2.78 to 3.31 Å", "Rb3": "8 O at 2.73 to 3.21 Å [2 more O at 3.76 Å]", "La": "6 O (2 at 2.42 and 4 at 2.45 Å) [LaO₆ octahedron, angles 77 to 103°]", "Mo1 and Mo2": "4 O at 1.73 to 1.82 Å [MoO₄ tetrahedron, angles 106 to 112°]", "O1 and O6": "1 Mo at 1.75 to 1.76 Å and 4 Rb at 2.87 to 3.43 Å", "O2": "1 Mo at 1.73 Å and 2 Rb at 2.78 and 2.95 Å", "O3": "1 Mo at 1.75 Å and 3 Rb (1 at 2.73 and 2 at 3.47 Å)", "O4": "1 Mo at 1.82 Å, 1 La at 2.42 Å and 3 Rb (1 at 2.97 and 2 at 3.31 Å)", "O5": "1 Mo at 1.80 Å, 1 La at 2.45 Å and 2 Rb at 3.02 and 3.24 Å"}, "shortest_distances_of_other_pairs_Å": {"Rb–Rb": 3.61, "Rb–Mo": 3.7, "La–Mo": 3.84}, "lowest_mixture_of_other_formulas": [{"formula": "Rb2MoO4", "space_group": "C2/m", "share_of_atoms": 0.538, "formation_energy_eV_per_atom": -2.275, "structure_is_from": "the Materials Project"}, {"formula": "RbLaMo2O8", "space_group": "P4/nnc", "share_of_atoms": 0.462, "formation_energy_eV_per_atom": -2.635, "structure_is_from": "the Materials Project"}], "energy_above_that_mixture_meV_per_atom": 0}, "structure": {"cell": {"a": 8.11, "b": 6.185, "c": 9.95, "beta": 107.6}, "sites": [["Rb", "1a", 0, 0, 0], ["Rb", "2m", 0.4147, 0, 0.8104], ["Rb", "2n", 0.1391, 0.5, 0.7084], ["La", "1h", 0.5, 0.5, 0.5], ["Mo", "2m", 0.1951, 0, 0.4063], ["Mo", "2n", 0.292, 0.5, 0.0983], ["O", "2m", 0.0308, 0, 0.6641], ["O", "2m", 0.2837, 0, 0.2683], ["O", "2n", 0.1108, 0.5, 0.159], ["O", "2n", 0.4827, 0.5, 0.253], ["O", "4o", 0.275, 0.2399, 0.5078], ["O", "4o", 0.2912, 0.2715, 0.9932]], "relaxed_in": "r²SCAN", "before_relaxation": {"source": "a guess, made by putting other elements into another crystal's structure, and relaxing or resizing it with learned potentials", "space_group": "P2/m", "cell": {"a": 8.118, "b": 6.184, "c": 9.954, "beta": 107.42}, "sites": [["Rb", "1a", 0, 0, 0], ["Rb", "2m", 0.4152, 0, 0.8086], ["Rb", "2n", 0.136, 0.5, 0.7074], ["La", "1h", 0.5, 0.5, 0.5], ["Mo", "2m", 0.1939, 0, 0.4077], ["Mo", "2n", 0.2951, 0.5, 0.1001], ["O", "2m", 0.0316, 0, 0.6616], ["O", "2m", 0.2807, 0, 0.2686], ["O", "2n", 0.1154, 0.5, 0.1628], ["O", "2n", 0.4858, 0.5, 0.2539], ["O", "4o", 0.2737, 0.24, 0.5089], ["O", "4o", 0.2927, 0.2718, 0.9943]]}}, "notes_on_the_results": {"notes": ["Through its 6 O, La shares corners with 6 Mo. Through its 4 O, Mo1 shares corners with 2 La. Through its 4 O, Mo2 shares a corner with 1 La. That count leaves out Rb.", "The relaxed crystal is itself among the listed phases, one built by analogy with a form of Rb₅GdMo₄O₁₆.", "No moments survive from a start with parallel spins.", "The band gap is indirect, from the zone-boundary point k = (0.5, 0, −0.5) to Γ. The least direct gap lies at a point near k = (0.4, 0, −0.4). Here k is in the reciprocal axes of the conventional cell."]}, "run_times": {"relaxation_and_ground_state": ["The learned potential PET-MAD, first guess at the structure, which DFT may not use (26 atoms): 11 s on 4 vCPUs (AMD EPYC).", "r²SCAN single point, 2 runs (26 atoms): 6 s (24 k-points, spin-polarised) and 9 s (80 k-points) on 16 vCPUs (AMD EPYC).", "r²SCAN relaxation (26 atoms, 24 k-points, 5 steps): 18 s on 16 vCPUs (Intel Xeon).", "r²SCAN single point with band energies, 3 runs (26 atoms, 24 k-points): from 8 s (bands at 62 k-points) to 17 s (bands at 43 k-points) on 16 vCPUs, summing to 36 s.", "Together these used 19 vCPU-minutes."]}}